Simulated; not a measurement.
{"formula": "Y5Ru4Sn", "space_group": "P4/mmm", "property": "Mössbauer parameters", "of": {"nucleus": "99Ru"}, "method": {"name": "r²SCAN", "program": "dft", "known_error": "In our tests its isomer shifts missed 11 measured ones by 0.06 mm/s on average, of a range of 1.9."}, "notes": ["The parameters are for atoms at rest. Velocities are for the γ ray of 89.4 keV. The coupling is eQVzz, for the excited level's tabulated quadrupole moment Q of +231 mb (Stone, IAEA, INDC(NDS)-0833, 2021). A site's number counts its element's sites in the structure's order.", "The isomer shift is against Ru metal, from the density at the nucleus by a straight line that is fitted to the measured shifts of 11 sites. Four of those are complex ions, which we calculated in salts of our own choice. We haven't compared this nucleus's calculated couplings with measured ones.", "Spin–orbit coupling is left out, which can move the gradients at and beside Sn. In our tests it moved some heavy elements' by next to nothing, and Bi's in Bi₂Se₃ by over half."], "structure": {"cell": {"a": 3.432, "c": 17.789}, "sites": [["Y", "1a", 0, 0, 0], ["Y", "2g", 0, 0, 0.1885], ["Y", "2g", 0, 0, 0.3753], ["Ru", "2h", 0.5, 0.5, 0.0952], ["Ru", "2h", 0.5, 0.5, 0.2861], ["Sn", "1d", 0.5, 0.5, 0.5]], "relaxed_in": "r²SCAN", "starting_structure": "a calculated one from the Alexandria database"}, "values": {"sites": {"Ru1": {"isomer_shift_mm_per_s": -0.23, "quadrupole_coupling_mm_per_s": -0.06, "Vzz_1e21_V_per_m2": -0.75, "asymmetry": 0, "Vzz_axis": "along c"}, "Ru2": {"isomer_shift_mm_per_s": -0.14, "quadrupole_coupling_mm_per_s": 0.32, "Vzz_1e21_V_per_m2": 4.17, "asymmetry": 0, "Vzz_axis": "along c"}}, "mean_isomer_shift_mm_per_s": -0.18}, "ground_state": {"method": "r²SCAN", "program": "dft", "energy_above_hull_meV_per_atom": 62, "magnetic_order": "none"}, "notes_on_the_results": {"notes": ["By Löwdin's projections, Ru1's d orbitals hold 7.57 electrons, and dxy + dx²−y² − (dxz + dyz)/2 − dz² is +0.02, with z along the axis of Vzz; Ru2's d orbitals hold 7.55 electrons, and dxy + dx²−y² − (dxz + dyz)/2 − dz² is −0.05, with z along the axis of Vzz. These counts move charge from anions to cations, so they compare only between sites with like neighbours, and to about 0.03 electron. A positive imbalance makes Vzz more positive, but uneven p orbitals, which aren't counted, often outweigh it."]}, "run_times": {"this_property": ["r²SCAN single point with electric field gradients (10 atoms, 1,944 k-points): 12 s on 16 vCPUs (AMD EPYC).", "r²SCAN single point with electric field gradients (10 atoms, 900 k-points): 60 s on 4 vCPUs (Intel Xeon).", "r²SCAN single point (10 atoms, 392 k-points): 53 s on 4 vCPUs (Intel Xeon).", "Together these used 11 vCPU-minutes."]}}